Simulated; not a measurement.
{"formula": "MgTa2O6", "space_group": "P4_2/mnm", "property": "the electronic and static permittivities, Born charges and optical vibrations at Γ", "method": {"name": "the dielectric response, starting from the crystal as relaxed in BLYP", "program": "our DFT code", "run_in": "BLYP", "as_run": ["Our DFT code calculated the response to a field and the vibrations at Γ by perturbation theory in BLYP, for the relaxed crystal. The k-mesh may be coarse for the vibrations. It wasn't refined further, since a small error in their forces would change the static permittivity by under 4%."], "by_quantity": ["birefringence: BLYP, of the electrons alone, at long wavelengths; in size", "refractive index: BLYP, of the electrons alone, at long wavelengths"], "in_general": "Perturbation theory gives the electronic permittivity and, except in most magnets, the Born charges. Where it can't take the ground state's functional, another stands in. Harmonic vibrations give the ions' part. Against measurements, r²SCAN's electronic permittivity was typically 5% off (HSE06's 2%), at worst 31% high or 66% low, and the top frequency 3%. Across 120 crystals, r²SCAN's static permittivity was typically 4% off below 20, and 21% above. Our DFT code gives the electrons' response and force constants. A repeat uses VASP. Our own scripts take slopes where runs give only forces or Berry phases, impose symmetry and sum rules, find the modes, and apply Gonze and Lee's formulas."}, "notes": ["Our DFT code calculated the response to a field and the vibrations at Γ by perturbation theory in BLYP, for the relaxed crystal. The k-mesh may be coarse for the vibrations. It wasn't refined further, since a small error in their forces would change the static permittivity by under 4%."], "caution": "Some of these results are doubtful; see the notes after them.", "values": {"electronic_permittivity": 5.04, "static_permittivity": 37.6, "refractive_index": 2.245, "birefringence": 0.107, "lowest_optical_vibration_at_Γ_in_cm⁻¹": -14, "highest_vibration_at_Γ_without_the_longitudinal_shift_in_cm⁻¹": 837, "highest_vibration_at_Γ_with_the_longitudinal_shift_in_cm⁻¹": 837}, "structure": {"cell": {"a": 4.811, "c": 9.316}, "sites": [["Mg", "2a", 0, 0, 0], ["Ta", "4e", 0, 0, 0.3317], ["O", "4f", 0.3119, 0.3119, 0], ["O", "8j", 0.2975, 0.2975, 0.3234]], "relaxed_in": "BLYP", "starting_structure": "a measured one from the Crystallography Open Database"}, "notes_on_the_results": {"notes": ["Electronic permittivity ε∞, with the ions held: 4.88 in the plane of a and b and 5.36 along c, with a mean of 5.04. Well below the gap and above the vibrations, the mean gives a refractive index of 2.245, and the birefringence is 0.107, with the higher index for a field along c.", "Born charges in e, as means over directions: Mg +2.41 (principal values +2.06, +2.55 and +2.60), Ta +7.17 (principal values +6.07, +7.64 and +7.80), O1 −2.61 (principal values −4.17, −2.38 and −1.27), O2 −2.88 (principal values −5.42, −1.88 and −1.34).", "Static permittivity, with the ions free and the cell held: 36.6 in the plane of a and b and 39.5 along c, with a mean of 37.6. Of the 32.6 that the ions add to the mean, 15.3 comes from the vibration at 202 cm⁻¹ (kinetic energy 69% O and 23% Ta) and 11.0 from that at 247 cm⁻¹ (80% O and 19% Ta). No mean frequency of the polar vibrations is given, since the lowest vibration came out imaginary.", "Optical vibrations at Γ, without the longitudinal shift, run from 14i to 837 cm⁻¹, and number 51. The lowest one's kinetic energy is 100% Ta, and the highest one's 98% O. With the field that a long polar wave brings, the polar vibrations reach 830 cm⁻¹ at most, so the highest frequency is still the 837 of one that isn't polar.", "The lowest frequency is too near zero to tell whether the crystal would distort, since for such a vibration a real one under 20 cm⁻¹ can't be told from an imaginary one."], "on_the_method": {"caveats": ["No mean frequency of the polar vibrations is given, since the lowest vibration came out imaginary.", "The lowest frequency is too near zero to tell whether the crystal would distort, since for such a vibration a real one under 20 cm⁻¹ can't be told from an imaginary one."]}}, "run_times": {"this_calculation": ["Our DFT code, BLYP DFPT Γ-point phonons, permittivity and Born charges with their ground state (18 atoms, 64 k-points, 64-point k-mesh for the density and further k-points of its own for the field's response): 43 s on 16 vCPUs (AMD EPYC)."]}}